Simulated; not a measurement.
{"formula": "Tc", "space_group": "P6_3/mmc", "property": "relaxed structure and ground state", "method": {"name": "revPBE", "program": "dft", "in_general": "The crystal is relaxed with density functional theory in a plane-wave PAW code, using revPBE, a GGA functional, with spin. DFT starts from a learned potential's guess (PET-MAD or PET-OMat) where that lies near the starting structure, and from the starting structure too where the guess goes far. A few collinear magnetic orders are tried wherever a moment survives, and the relaxation keeps the starting symmetry unless such an order lowers it. All this is at 0 K, for perfectly ordered crystals, without zero-point energy, spin–orbit coupling, a Hubbard U or long-range dispersion forces."}, "notes": ["Technetium has no stable isotope, so this crystal is radioactive."], "structure": {"cell": {"a": 2.761, "c": 4.416}, "sites": [["Tc", "2c", "1/3", "2/3", 0.25]], "relaxed_in": "revPBE", "starting_structure": "a measured one from the Crystallography Open Database", "before_relaxation": {"space_group": "P6_3/mmc", "cell": {"a": 2.74, "c": 4.398}, "sites": [["Tc", "2c", "1/3", "2/3", 0.25]]}}, "values": {"volume_Å3_per_atom": 14.57, "density_g_per_cm3": 11.16, "formation_energy_eV_per_atom": 0.0, "band_gap_eV": 0.0, "magnetic_order": "none"}, "measured": ["Measured at an unlisted temperature: a = 2.740 Å and c = 4.398 Å (Trzebiatowski and Rudzinski, Journal of the Less-Common Metals 6, 244, 1964; COD 1541062). The relaxed volume is 1.9% larger."], "notes_on_the_results": {"notes": ["Relaxed Tc: space group P6_3/mmc, 2 atoms in the primitive cell, 14.57 Å³ per atom, 11.16 g/cm³", "Neighbours: Tc has 12 Tc (6 at 2.72 and 6 at 2.76 Å) [anticuboctahedron].", "Formation energy: 0.000 eV per atom, from hcp Tc (space group P6_3/mmc).", "Magnetism: no moments. No lower state came from starting with parallel or opposed spins.", "Band gap (revPBE): none, so it is a metal. The density of states at the Fermi level, averaged over about 0.1 eV, is 0.98 per eV per atom."]}, "run_times": {"this_calculation": ["revPBE single point, 7 runs: from 1 s (2 atoms, 2,250 k-points, light settings) to 9 s (4 atoms, 1,280 k-points, spin-polarised, light settings) on 4 vCPUs (AMD EPYC), summing to 31 s.", "revPBE relaxation, 2 runs (2 atoms): 11 s (3,888 k-points, 7 steps) and 30 s (8,640 k-points, 5 steps) on 4 vCPUs.", "revPBE single point with band energies (2 atoms, 1,764 k-points, bands at 502 k-points): 3 s on 4 vCPUs (AMD EPYC).", "Together these used 5.0 vCPU-minutes."]}}